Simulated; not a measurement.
{"formula": "NbCo2B", "space_group": "P2_1/c", "property": "vacancy", "of": {"defect": "Co vacancy", "site": ["Co", "4e", 0.2845, 0.5565, 0.8466], "charge": 0}, "method": {"name": "r²SCAN supercell, relaxed in a fixed cell", "program": "dft", "known_error": "In 25 pure metals the vacancy's energy was 0.3 eV from the measured one on average and up to 1.1 eV off; no alloy or metallic compound was checked, and of magnetic compounds only two oxides, whose O vacancies were 0.3 and 0.9 eV too high."}, "notes": ["It is in an antiferromagnetic supercell of 96 atoms that repeats every 9.0 Å.", "An element's sites are numbered in the order in which the structure lists them.", "The remaining notes are on the crystal's structure and ground state.", "r²SCAN puts the magnetic metals Cr, Fe and Co too low in energy beside many of their compounds, so one that has been made can seem unstable, most of all where that element is among its competing phases.", "r²SCAN can give a metal moments that are too large, or that the real one lacks, and can choose the wrong order."], "caution": "Some of these results are doubtful; see the notes after them.", "values": {"formation_energy_with_its_atom_put_in_its_element_eV": 2.01, "the_same_with_no_atom_moved_eV": 2.22, "element_as": "ferromagnetic fcc Co (space group Fm-3m, lower in r²SCAN than its usual form)", "change_of_net_moment_muB": 0.8}, "structure": {"cell": {"a": 4.594, "b": 6.401, "c": 6.249, "beta": 110.29}, "sites": [["Nb", "4e", 0.1176, 0.2332, 0.0288], ["Co", "4e", 0.2845, 0.5565, 0.8466], ["Co", "4e", 0.3052, 0.5556, 0.3008], ["B", "4e", 0.4481, 0.7236, 0.6136]], "relaxed_in": "r²SCAN", "starting_structure": "a calculated one from the Materials Cloud three-dimensional crystals database, as copied in the data set Massive Atomic Diversity"}, "ground_state": {"method": "r²SCAN", "program": "dft", "energy_above_hull_meV_per_atom": 47, "magnetic_order": "antiferromagnetic"}, "notes_on_the_results": {"notes": ["Of the sites that DFT relaxed, the cheapest is Co1.", "Relaxing moves the nearest atoms: 3 B by 0.01 Å outwards on average; 3 Co by 0.02 to 0.13 Å inwards.", "A learned potential (PET-OMat) gave DFT its first guesses, and found no other low minimum by pushing the atoms around this vacancy. Also relaxed: another Co1, 0.04 eV higher (its largest move is Co's 0.12 Å); Co2, 0.40 eV higher (its largest move is Co's 0.14 Å); another Co2, 0.43 eV higher (its largest move is Co's 0.12 Å). Part of that comparison is only on the relaxation's coarser k-points.", "The crystal lies above a mixture that has elemental Co, so Co's chemical potential in it may be above the element's, which would raise the energy by as much."]}, "run_times": {"this_property": ["The learned potential PET-OMat, relaxations of a supercell with a vacancy (95 atoms, 4 defect positions): 48 s on 16 vCPUs (Intel Xeon).", "r²SCAN relaxation in a fixed cell, 5 runs (18 k-points, spin-polarised): from 3.1 min (96 atoms, 4 steps) to 7.9 min (95 atoms, 7 steps) on 16 vCPUs (AMD EPYC), summing to 27 min.", "r²SCAN single point, 6 runs (spin-polarised): from 21 s (32 atoms, 54 k-points) to 4.1 min (95 atoms, 18 k-points) on 16 vCPUs (AMD EPYC), summing to 19 min.", "r²SCAN single point, 2 runs (95 atoms, 160 k-points, spin-polarised): 16 to 21 min each on 32 vCPUs.", "Together these used 32 vCPU-hours.", "Its runs, timed or not, include those on the perfect crystal, but not any shared ones behind its element's energy."]}}